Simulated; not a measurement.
{"formula": "Na3Sb", "space_group": "P6_3/mmc", "property": "relaxed structure and ground state", "method": {"name": "PBE0", "program": "dft", "in_general": "The crystal is relaxed with density functional theory in a plane-wave PAW code, using PBE0, a hybrid functional with a quarter of exact exchange, with spin. DFT starts from a learned potential's guess (PET-MAD or PET-OMat) where that lies near the starting structure, and from the starting structure too where the guess goes far. A few collinear magnetic orders are tried wherever a moment survives, and the relaxation keeps the starting symmetry unless such an order lowers it. All this is at 0 K, for perfectly ordered crystals, without zero-point energy, spin–orbit coupling, a Hubbard U or long-range dispersion forces. Here r²SCAN relaxes each crystal first and searches its magnetic orders. PBE0 then relaxes it again on a coarser k-mesh, and its energy is corrected to the usual mesh by the change that r²SCAN shows between the two. In HSE06, where we tested it, that leaves an error of about 2 meV per atom in an insulator, and up to 20 in a metal. Where both functionals give a crystal no moments and a gap of over 0.15 eV, and r²SCAN shows that the coarser mesh displaces its structure, that is corrected in the same way."}, "structure": {"cell": {"a": 5.33, "c": 9.48}, "sites": [["Na", "2b", 0, 0, 0.25], ["Na", "4f", "1/3", "2/3", 0.5831], ["Sb", "2c", "1/3", "2/3", 0.25]], "relaxed_in": "PBE0", "starting_structure": "a measured one from the Crystallography Open Database", "before_relaxation": {"space_group": "P6_3/mmc", "cell": {"a": 5.355, "c": 9.496}, "sites": [["Na", "2b", 0, 0, 0.25], ["Na", "4f", "1/3", "2/3", 0.583], ["Sb", "2c", "1/3", "2/3", 0.25]]}}, "values": {"volume_Å3_per_atom": 29.15, "density_g_per_cm3": 2.72, "formation_energy_eV_per_atom": -0.529, "band_gap_eV": 1.55, "least_direct_gap_eV": 1.55, "magnetic_order": "none"}, "measured": ["Measured at an unlisted temperature: a = 5.355 Å and c = 9.496 Å (Zeitschrift für Physikalische Chemie, Abteilung B: Chemie der Elementarprozesse, Aufbau der Materie 37, 323, 1937; COD 1010292). Cells that old were often given in kX units, and so may be 0.2% too short. The relaxed volume is 1.1% smaller. In the measured cell, the relaxed fractional coordinates put every atom within 0.01 Å of its measured place."], "notes_on_the_results": {"notes": ["Relaxed Na₃Sb: space group P6_3/mmc, 8 atoms in the primitive cell, 29.15 Å³ per atom, 2.72 g/cm³", "Neighbours: Na1 has 3 Sb at 3.08 Å and 6 Na at 3.46 Å. Na2 has 4 Sb (1 at 3.16 and 3 at 3.46 Å) and 7 Na (1 at 3.16 and 6 at 3.46 Å). Sb has 11 Na (3 at 3.08, 2 at 3.16 and 6 at 3.46 Å).", "Formation energy: −0.529 eV per atom, from bcc Na (space group Im-3m) and rhombohedral Sb (space group R-3m).", "Magnetism: no moments.", "r²SCAN had relaxed the crystal to 29.15 Å³ per atom.", "Band gap (PBE0): 1.55 eV, direct, at Γ. On this structure r²SCAN's gap is 0.98 eV, and direct."]}, "run_times": {"this_calculation": ["r²SCAN single point, 4 runs (8 atoms): from 7 s (196 k-points) to 10 s (192 k-points) on 4 vCPUs (Intel Xeon), summing to 33 s.", "r²SCAN relaxation (8 atoms, 108 k-points, 4 steps): 8 s on 4 vCPUs (Intel Xeon).", "PBE0 relaxation (8 atoms, 48 k-points, 2 steps): 18 s on 16 vCPUs (AMD EPYC).", "r²SCAN single point with band energies, 2 runs (8 atoms, 144 k-points): 9 s (bands at 3 k-points) and 12 s (bands at 64 k-points) on 4 vCPUs (Intel Xeon).", "PBE0 single point (8 atoms, 75 k-points): 14 s on 16 vCPUs (AMD EPYC).", "PBE0 single point with band energies (8 atoms, 75 k-points, bands at 1 k-point): 49 s on 16 vCPUs (Intel Xeon).", "Together these used 26 vCPU-minutes."]}}